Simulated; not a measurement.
{"formula": "MgNi3Ga2", "space_group": "P6_3/mmc", "property": "Bader charges", "method": {"name": "r²SCAN, with Bader's analysis of the density", "program": "our DFT code", "known_error": "In our tests on over 100 crystals, our DFT code's and VASP's mean charges of an element differed by 0.01 e in the median, and by about 0.3 e at most, in perchlorates, where our DFT code's match a calculation with all the electrons."}, "notes": ["Sites are numbered by element in the order of the structure's list, and are given only where an element's atoms differ by 0.05 e or more.", "A Bader charge is not an oxidation state: in a salt it's usually smaller, and in an alloy it also counts how the atoms share the space.", "Our own script averages the atoms' charges, and gives any maximum of the density on a bond between two like atoms of a non-metal or metalloid to those atoms.", "Electrons between the atoms, as in an electride, count as an atom's unless the density has a maximum there."], "structure": {"cell": {"a": 4.038, "c": 10.96}, "sites": [["Mg", "2b", 0, 0, 0.25], ["Ni", "2a", 0, 0, 0], ["Ni", "4f", "1/3", "2/3", 0.1293], ["Ga", "4f", "1/3", "2/3", 0.5921]], "relaxed_in": "r²SCAN", "starting_structure": "a calculated one from the Alexandria database"}, "values": {"mean_charges_e": {"Mg": 1.61, "Ni": -0.6, "Ga": 0.1}, "charges_of_unlike_sites_e": {"Ni1": -0.33, "Ni2": -0.74}, "mean_basin_volumes_Å3": {"Mg": 5.4, "Ni": 14.6, "Ga": 14.2}}, "ground_state": {"method": "r²SCAN", "program": "our DFT code", "energy_above_hull_meV_per_atom": 6, "magnetic_order": "none"}, "run_times": {"this_property": ["Our DFT code, r²SCAN single point with Bader charges (12 atoms, 720 k-points): 31 s on 4 vCPUs (AMD EPYC)."]}}